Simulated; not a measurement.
{"formula": "ScAsO4", "space_group": "Cmcm", "property": "effective masses", "method": {"name": "r²SCAN without spin–orbit coupling or phonons, as the bare bands' conductivity masses, averaged over each edge's carriers at 300 K", "program": "The DFT code and BoltzTraP2 26.3.1", "known_error": "In our tests against HSE06 with spin–orbit coupling, r²SCAN's mean masses were 8% off for the electrons of 12 semiconductors and 13% off for the holes of nine, which were mostly too light."}, "notes": ["A carrier's mass is the harmonic mean over directions.", "The distance to the next band is the least at one k-point, among the states within 0.1 eV of the edge.", "Coordinates of k are in the reciprocal axes of the conventional cell.", "The remaining notes are on the crystal's structure and ground state.", "The gap in r²SCAN is typically 20 to 30% too narrow, by our tests."], "caution": "The crystal's structure or ground state is in some doubt; see the notes after the results.", "structure": {"cell": {"a": 5.533, "b": 8.27, "c": 6.686}, "sites": [["Sc", "4a", 0, 0, 0], ["As", "4c", 0, 0.3527, 0.25], ["O", "8f", 0, 0.2437, 0.0415], ["O", "8g", 0.248, 0.9737, 0.25]], "relaxed_in": "r²SCAN", "starting_structure": "a calculated one from the Alexandria database"}, "values": {"electron_mass_mₑ": 0.86, "electron_masses_by_direction_mₑ": {"along a": 0.62, "along c": 1.0, "along b": 1.1}, "electron_density_of_states_mass_mₑ": 0.86, "effective_density_of_conduction_states_at_300_K_per_cm3": 2e+19, "conduction_bottom_at": "zone-boundary point k = (0, 1, 0)", "distance_to_the_next_conduction_band_eV": 1.15, "hole_mass_mₑ": 2.6, "hole_masses_by_direction_mₑ": {"along a": 1.2, "along b": 4.4, "along c": 9.8}, "hole_density_of_states_mass_mₑ": 4.0, "effective_density_of_valence_states_at_300_K_per_cm3": 2e+20, "valence_top_at": "Γ", "distance_to_the_next_valence_band_eV": 0.0}, "ground_state": {"method": "r²SCAN", "program": "dft", "energy_above_hull_meV_per_atom": 38, "magnetic_order": "none"}, "notes_on_the_results": {"notes": ["The remaining notes are on the crystal's structure and ground state.", "The crystal lies 38 meV per atom above another structure of this formula, one from the Materials Project in space group I4_1/amd."]}, "run_times": {"this_property": ["r²SCAN single point with band energies (12 atoms, 60 k-points, bands at 69 k-points): 11 s on 4 vCPUs (AMD EPYC).", "r²SCAN single point with band energies, 4 runs (12 atoms, 60 k-points): from 8 s (bands at 233 k-points) to 12 s (bands at 320 k-points) on 16 vCPUs (AMD EPYC), summing to 42 s.", "BoltzTraP2, band interpolation and Boltzmann transport (12 atoms, 3 bands, 511 irreducible k-points): 6 s on 4 vCPUs (AMD EPYC).", "Together these used 12 vCPU-minutes."]}}